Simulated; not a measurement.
{"formula": "FeSiB", "space_group": "C2/m", "property": "electric field gradients and quadrupole couplings", "method": {"name": "r²SCAN", "program": "dft", "known_error": "In our tests on 74 crystals, none a known magnet or with a U, 83 quadrupole couplings lay typically 10% from the measured ones, but small ones can be far off, and in four salts with nearly degenerate d orbitals Fe's Mössbauer splittings were mostly 1.6 to 3 times too large."}, "notes": ["The gradients are for atoms at rest. Vzz is the tensor's principal value of largest size. A coupling is the size of eQVzz/h, for the isotope's tabulated quadrupole moment Q (Stone, IAEA, INDC(NDS)-0833, 2021).", "The gradients are those of the magnetic state, whose order, uneven filling of the orbitals or slight distortion can give a site a gradient or an asymmetry that the structure's symmetry forbids. Where it makes a site's atoms differ, the largest is given. An NQR line leaves out the hyperfine field of that order, which would split it.", "The remaining notes are on the crystal's structure and ground state.", "r²SCAN puts the magnetic metals Cr, Fe and Co too low in energy beside many of their compounds, so one that has been made can seem unstable, most of all where that element is among its competing phases.", "r²SCAN can give a metal moments that are too large, or that the real one lacks, and can choose the wrong order."], "caution": "Some of these results are doubtful; see the notes after them.", "structure": {"cell": {"a": 7.061, "b": 3.176, "c": 5.625, "beta": 108.1}, "sites": [["Fe", "4i", 0.2298, 0, 0.3133], ["Si", "4i", 0.1142, 0, 0.8685], ["B", "4i", 0.4597, 0, 0.6346]], "relaxed_in": "r²SCAN", "starting_structure": "a calculated one from the Alexandria database"}, "values": {"sites": {"Fe": {"Vzz_1e21_V_per_m2": -5.78, "asymmetry": 0.22}, "Si": {"Vzz_1e21_V_per_m2": 1.88, "asymmetry": 0.84}, "B": {"Vzz_1e21_V_per_m2": -0.69, "asymmetry": 0.18, "Vzz_axis": "at 67° to its shortest bond (to B)", "isotope": "11B", "quadrupole_coupling_size_MHz": 0.682, "highest_NQR_line_MHz": 0.343}}}, "ground_state": {"method": "r²SCAN", "program": "dft", "energy_above_hull_meV_per_atom": 58, "magnetic_order": "antiferromagnetic"}, "notes_on_the_results": {"notes": ["By Löwdin's projections, B's p orbital along the axis of Vzz holds 1.02 electrons, and the two across it 0.85 each on average. These counts move charge from anions to cations, so they compare only between sites with like neighbours, and to about 0.03 electron. In our tests an imbalance of under 0.2 electron followed the gradient poorly.", "At Fe and Si, a coarser mesh of k-points may change the gradient by up to a quarter, or by 0.04 × 10²¹ V/m² where it is small.", "Where the asymmetry is near 1, Vzz's sign and axis say little."]}, "run_times": {"this_property": ["r²SCAN single point with electric field gradients, 2 runs (12 atoms, spin-polarised): 22 s (875 k-points) and 41 s (1,617 k-points) on 16 vCPUs (AMD EPYC).", "r²SCAN single point (12 atoms, 875 k-points, spin-polarised): 29 s on 16 vCPUs (AMD EPYC).", "Together these used 25 vCPU-minutes."]}}